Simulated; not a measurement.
{"formula": "SrLa5Mg4", "space_group": "P4/mmm", "property": "relaxed structure and formation energy", "method": {"name": "r²SCAN", "program": "dft", "known_error": "On alloys and other crystals with few anions or none in our tests, it missed measured formation enthalpies by 0.05 eV per atom and volumes by 1.5% on average. Its competing phases and elements may have used any of our builds. Put on one zero, their energies agreed within 0.13 meV per atom in nine of ten, but about one magnetic run in fifty ended in another state."}, "notes": ["A learned potential took the relaxation's first steps, and DFT finished it. No distortion of lower symmetry was looked for, except any that an order of spins or orbitals brings, so the crystal may be unstable against one.", "The hull is built from a list of measured and predicted phases of these elements, in the same method. Most of those were relaxed by a learned potential and then loosely by DFT, which in a few left the potential's cell as it was.", "The states at the Fermi level are averaged over about 0.1 eV.", "A label such as La1 counts that element's sites, in the structure's order.", "The formation energy is relative to fcc Sr (ferromagnetic in r²SCAN, unlike the real metal; the moments lower that metal by about 8 meV per Sr atom), double hcp La and hcp Mg.", "Our list of phases has no other structure of this formula, so none was compared.", "r²SCAN can give a metal moments that are too large, or that the real one lacks, and can choose the wrong order."], "structure": {"cell": {"a": 3.997, "c": 21.663}, "sites": [["Sr", "1a", 0, 0, 0], ["La", "1d", 0.5, 0.5, 0.5], ["La", "2h", 0.5, 0.5, 0.1374], ["La", "2h", 0.5, 0.5, 0.3161], ["Mg", "2g", 0, 0, 0.2265], ["Mg", "2g", 0, 0, 0.4077]], "relaxed_in": "r²SCAN", "before_relaxation": {"source": "a calculated one from the Alexandria database", "space_group": "P4/mmm", "cell": {"a": 3.985, "c": 21.392}, "sites": [["Sr", "1a", 0, 0, 0], ["La", "1d", 0.5, 0.5, 0.5], ["La", "2h", 0.5, 0.5, 0.1361], ["La", "2h", 0.5, 0.5, 0.3152], ["Mg", "2g", 0, 0, 0.2252], ["Mg", "2g", 0, 0, 0.4073]]}}, "values": {"formation_energy_eV_per_atom": -0.069, "energy_above_hull_meV_per_atom": 34, "cohesive_energy_eV_per_atom": 2.9, "band_gap_eV": 0.0, "states_at_fermi_level_per_eV_per_atom": 0.8, "unenhanced_sommerfeld_coefficient_mJ_per_K2_per_mol_of_atoms": 1.88, "density_g_per_cm3": 4.22, "volume_Å3_per_atom": 34.62, "magnetic_order": "antiferromagnetic", "kind_of_order_is_decided_in_this_method": true, "net_moment_μB_per_formula_unit": 0.0, "dimensions_of_bonding": 3, "is_polar": false, "nearest_neighbours_Å": {"La–Mg": 3.42, "Sr–Sr": 4.0}, "neighbours": {"Sr": "4 Sr at 4.00 Å and 8 La at 4.10 Å [cuboctahedron]", "La1": "8 Mg at 3.46 Å and 6 La (2 at 3.98 and 4 at 4.00 Å)", "La2": "4 Mg at 3.42 Å, 5 La (1 at 3.87 and 4 at 4.00 Å) and 4 Sr at 4.10 Å", "La3": "8 Mg (4 at 3.43 and 4 at 3.45 Å) and 6 La (1 at 3.87, 1 at 3.98 and 4 at 4.00 Å)", "Mg1": "8 La (4 at 3.42 and 4 at 3.43 Å)", "Mg2": "8 La (4 at 3.45 and 4 at 3.46 Å)"}, "shortest_distances_of_other_pairs_Å": {"Mg–Mg": 3.93}, "lowest_mixture_of_other_formulas": [{"formula": "LaMg", "space_group": "Pm-3m", "share_of_atoms": 0.733, "formation_energy_eV_per_atom": -0.125, "structure_is_from": "the Materials Project"}, {"formula": "La4Mg", "space_group": "I4/mmm", "share_of_atoms": 0.167, "formation_energy_eV_per_atom": -0.065, "structure_is_from": "the Materials Project"}, {"formula": "Sr", "share_of_atoms": 0.1}], "energy_above_that_mixture_meV_per_atom": 34}, "run_times": {"relaxation_and_ground_state": ["The learned potential PET-MAD, first guess at the structure, which DFT may not use (10 atoms): 11 s on 4 vCPUs (AMD EPYC).", "r²SCAN single point, 7 runs (10 atoms): from 12 s (98 k-points, light settings) to 63 s (98 k-points, spin-polarised, light settings) on 4 vCPUs (AMD EPYC), summing to 3.8 min.", "r²SCAN single point, 12 runs (spin-polarised): from 10 s (20 atoms, 49 k-points, light settings) to 62 s (20 atoms, 162 k-points) on 16 vCPUs (AMD EPYC), summing to 5.4 min.", "r²SCAN relaxation (10 atoms, 128 k-points, spin-polarised, 6 steps): 37 s on 16 vCPUs (AMD EPYC).", "r²SCAN single point with band energies (20 atoms, 162 k-points, bands at 59 k-points, spin-polarised): 2.1 min on 16 vCPUs (AMD EPYC).", "Together these used 2.4 vCPU-hours."]}}